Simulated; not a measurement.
{"formula": "Hf2Co2Ga", "space_group": "Immm", "property": "relaxed structure and formation energy", "method": {"name": "r²SCAN", "program": "dft", "known_error": "On magnetic metals in our tests, it missed measured formation enthalpies by 0.08 eV per atom and volumes by 2% on average. Its competing phases and elements may have used one too. Put on one zero, their energies agreed within 0.13 meV per atom in nine of ten, but about one magnetic run in fifty ended in another state."}, "notes": ["A learned potential took the relaxation's first steps, and DFT finished it. No distortion of lower symmetry was looked for, except any that an order of spins or orbitals brings, so the crystal may be unstable against one.", "The values with spin–orbit coupling rest on a further run, with no atom moved and the spins started along c. All the others leave it out.", "The hull is built from a list of measured and predicted phases of these elements, in the same method. Most of those were relaxed by a learned potential and then loosely by DFT, which in a few left the potential's cell as it was.", "In our tests the cohesive energies of 22 transition metals missed by 0.4 eV per atom on average, and a compound carries its elements' errors in proportion.", "The states at the Fermi level are averaged over about 0.1 eV.", "The formation energy is relative to hcp Hf, ferromagnetic fcc Co (lower in r²SCAN than its usual form) and α-Ga.", "Our list of phases has no other structure of this formula, so none was compared.", "r²SCAN puts the magnetic metals Cr, Fe and Co too low in energy beside many of their compounds, so one that has been made can seem unstable, most of all where that element is among its competing phases. In our tests, the formation energies of CoSb, Co₂P, Zr₂Co, HfCo₂, FeGe, FeSi and Cr₃Si lay about 0.1 to 0.2 eV per atom above measured ones, but those of Pt's alloys with Cr or Fe (CrPt₃, FePt, FePt₃ and Fe₃Pt) lay about as far below.", "r²SCAN can give a metal moments that are too large, or that the real one lacks, and can choose the wrong order."], "structure": {"cell": {"a": 4.014, "b": 5.094, "c": 7.609}, "sites": [["Hf", "4i", 0, 0, 0.293], ["Co", "4g", 0, 0.2822, 0], ["Ga", "2b", 0, 0.5, 0.5]], "relaxed_in": "r²SCAN", "before_relaxation": {"source": "a calculated one, made by putting other elements into a structure from the Materials Project or the Crystallography Open Database and relaxing it with the learned potential PET-OMat", "space_group": "Immm", "cell": {"a": 4.023, "b": 5.166, "c": 7.507}, "sites": [["Hf", "4i", 0, 0, 0.2957], ["Co", "4g", 0, 0.2751, 0], ["Ga", "2b", 0, 0.5, 0.5]]}}, "values": {"formation_energy_eV_per_atom": -0.394, "energy_above_hull_meV_per_atom": 78, "cohesive_energy_eV_per_atom": 5.4, "band_gap_eV": 0.0, "states_at_fermi_level_per_eV_per_atom": 0.57, "unenhanced_sommerfeld_coefficient_mJ_per_K2_per_mol_of_atoms": 1.34, "density_g_per_cm3": 11.63, "volume_Å3_per_atom": 15.56, "magnetic_order": "ferromagnetic", "kind_of_order_is_decided_in_this_method": true, "net_moment_μB_per_formula_unit": 1.56, "formation_energy_with_spin_orbit_eV_per_atom": -0.398, "band_gap_with_spin_orbit_eV": 0.0, "states_at_fermi_level_with_spin_orbit_per_eV_per_atom": 0.59, "dimensions_of_bonding": 3, "is_polar": false, "nearest_neighbours_Å": {"Co–Co": 2.22, "Co–Ga": 2.47, "Hf–Co": 2.65}, "neighbours": {"Hf": "6 Co (2 at 2.65 and 4 at 2.78 Å), 4 Ga (2 at 2.99 and 2 at 3.00 Å) and 5 Hf (1 at 3.15 and 4 at 3.31 Å)", "Co": "1 Co at 2.22 Å, 2 Ga at 2.47 Å and 6 Hf (2 at 2.65 and 4 at 2.78 Å)", "Ga": "4 Co at 2.47 Å and 8 Hf (4 at 2.99 and 4 at 3.00 Å)"}, "lowest_mixture_of_other_formulas": [{"formula": "HfCoGa", "space_group": "P-62m", "share_of_atoms": 0.6, "formation_energy_eV_per_atom": -0.513, "structure_is_from": "the Materials Project"}, {"formula": "HfCo", "space_group": "Pm-3m", "share_of_atoms": 0.4, "formation_energy_eV_per_atom": -0.412, "structure_is_from": "the Materials Project"}], "energy_above_that_mixture_meV_per_atom": 78}, "notes_on_the_results": {"notes": ["The relaxed crystal is itself among the listed phases, one from Alexandria."]}, "run_times": {"relaxation_and_ground_state": ["r²SCAN single point, 10 runs: from 7 s (5 atoms, 144 k-points, spin-polarised) to 58 s (10 atoms, 288 k-points, spin-polarised, light settings) on 4 vCPUs, summing to 4.1 min.", "r²SCAN single point, 3 runs: from 4 s (5 atoms, 1,440 k-points) to 36 s (20 atoms, 360 k-points, spin-polarised) on 16 vCPUs (AMD EPYC), summing to 76 s.", "r²SCAN relaxation, 2 runs (5 atoms, 576 k-points, 7 steps): 17 s and 58 s (spin-polarised) on 4 vCPUs (Intel Xeon).", "r²SCAN relaxation (20 atoms, 120 k-points, spin-polarised, 5 steps): 5 s on one H100 GPU.", "r²SCAN single point, 5 runs (spin-polarised, light settings): from 2.0 min to 18 min (both of those: 10 atoms, 288 k-points) on 4 vCPUs, summing to 29 min.", "r²SCAN single point with band energies (5 atoms, 1,440 k-points, bands at 476 k-points, spin-polarised): 69 s on 4 vCPUs (Intel Xeon Platinum 8488C).", "r²SCAN single point with density of states (5 atoms, 7×7×7 k-mesh, 14×14×14 k-mesh for the density of states, spin-polarised): 42 s on 4 vCPUs (Intel Xeon Platinum 8259CL).", "r²SCAN+SOC single point with density of states (5 atoms, 7×7×7 k-mesh, 14×14×14 k-mesh for the density of states): 15 s on one H100 GPU.", "Together these used 2.8 vCPU-hours and 20 s of an H100."]}}